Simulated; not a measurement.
{"step": "SiFI* → SiI* + F*", "face": "tetragonal WSi₂(112)", "about": "Part of a network of reactions for the thermal atomic layer deposition of WSi2 on itself. The slab was cut from the crystal at rev-vdW-DF2's lattice (a = 3.226, c = 7.858 Å), and is 8.4 Å thick, with its lowest 57% of atoms held and Si outermost. In rev-vdW-DF2 it had the lowest surface energy of 19 endings of 9 low-index faces that aren't polar, each in its smallest cell, at chemical potentials midway between those of the film's equilibria with its two neighbouring solids. In rev-vdW-DF2's tests of this slab with Cl, CO and an adatom, a finer k-mesh than the energies' moved an energy of adsorption by up to 0.005 eV (0.3%), a wider cell (where the site was the same) by 0.04 eV (2.4%), and more held layers by 0.09 eV (5.5%), where the percentages are of those energies' mean size. Its outer atoms shift off their symmetric places, in patterns that lie within 0.02 eV a cell of one another. The film is taken to be this form of the crystal, though it may grow in another, or be amorphous.", "method": "Plane-wave PAW DFT in our DFT code. rev-vdW-DF2 made the structures and vibrations, from starts that learned potentials proposed, and r²SCAN+rVV10, optB88-vdW and RPBE are single points on those structures. optB88-vdW is close kin to rev-vdW-DF2, so their agreement shows little, and RPBE has no dispersion, so it binds large fragments too weakly. A star marks what is adsorbed. Each fragment is alone in its cell on a clean face, where a film that grows is crowded and rough. Energies are electronic, with no zero-point energy unless they say so. The slab is W24Si60, with its lowest 48 atoms held, in a cell of 1.24 nm² by 25 Å, with a dipole correction. Its k-mesh is 2×2 shifted for structures and 3×3 for energies, which are extrapolated from a Gaussian smearing of 0.2 eV. Each energy had a search for lower electronic states. rev-vdW-DF2's also tested for a magnet, and the other methods have spin only where it found one. Wavenumbers are with the slab held still, so by the reduced mass the stretch of a bond to one of its atoms is too low, by up to about half where that atom is much the lighter. Reactants and products are each at their lowest found, and apart, from runs that aren't among those timed here. Atoms count as bonded within 1.22 times the sum of their covalent radii plus 0.1 Å, and hollows of different stacking aren't told apart.", "search": "The learned potential PET-MAD began 18 scans and 40 guesses with the bonds half made, and refined the lowest, which it also tried at 24 other places. Another learned potential climbed from 32 copies of the lowest tops. DFT tried 2 of the lowest paths, and a lower one may exist. Moves between sites and conformers are taken to be faster than the step. One calculator jumped between all these structures, which is the likely cause of any warning on its trajectory's energy.", "known_errors": ["Against 15 barriers of small molecules on Ru, Rh, Ir and NiAl, derived from measurements (three are those of functionals that match molecular beams, one of them RPBE), the mean absolute error was 0.41 eV (46% of the mean size) in rev-vdW-DF2, 0.50 (55%) in r²SCAN+rVV10, 0.35 (39%) in optB88-vdW and 0.16 (18%) in RPBE. On average rev-vdW-DF2 put the 7 from the gas 0.56 eV (77%) too low, the 5 splittings on the surface 0.29 eV (31%) too low and the 3 recombinations 0.28 eV (22%) too high. In rev-vdW-DF2, 29 differences between them of over 0.2 eV (0.87 on average) were 58% off, and 86% had the right sign. So rev-vdW-DF2 missed our pass mark (0.2 eV and 25%, with differences under 50% off and 85% right in sign). RPBE met it. Trends between faces are barely tested. No measured case had a halogen, a precursor or a large ligand, or was on Mo or a silicide.", "A random 162 steps were searched again on PET-MAD alone, about three times as hard and from another seed. In rev-vdW-DF2 its top was over 0.1 eV lower (about 14% of a typical barrier) in 24, and that much higher in 11. Only 10 of the lower ones were converged saddles that lead to the products, and those were at most 0.5 eV lower.", "As a test of the program alone, VASP made r²SCAN+rVV10 single points on the same structures for 1099 steps of smaller fragments without spin. Its barriers differed from our DFT code's by a mean 0.004 eV (0.6% of their mean size), and by at most 0.03."], "outcome": "The top is a saddle that was converged on DFT's forces, with a negative curvature along its mode. DFT relaxations from its two sides gave the structures before and after it. Those could stop at 0.05 eV/Å, so either may be a shelf and no true minimum.", "top_above_the_reactants_eV": {"rev-vdW-DF2": 0.72, "r²SCAN+rVV10": 0.83, "optB88-vdW": 0.75, "RPBE": 0.76, "range": "0.11 eV, 14% of their mean size (0.11 eV without RPBE)"}, "reaction_energy_eV": {"rev-vdW-DF2": -0.31, "r²SCAN+rVV10": -0.35, "optB88-vdW": -0.3, "RPBE": -0.41, "range": "0.11 eV, 32% of their mean size (0.05 eV without RPBE)", "signs": "agree"}, "rates": {"about": "By transition-state theory, at kT/h over the highest in free energy of the top and the two sides, with no tunnelling, diffusion or count of equivalent paths. Where two fragments meet, a constant is per site, and is to be multiplied by both coverages. The adsorbate's atoms vibrate harmonically on a rigid slab, with imaginary modes and those under 50 cm⁻¹ raised to that, which understates the entropy of what is loosely bound.", "°C": [200, 300, 400], "forward": {"rev-vdW-DF2_zero_point_change_to_the_top_eV": -0.03, "rev-vdW-DF2_prefactor_over_the_top_at_300_°C_per_s": "4.2e+12", "log10_rate_constant_per_s": {"rev-vdW-DF2": [5.3, 6.6, 7.5], "r²SCAN+rVV10": [4.1, 5.6, 6.7], "optB88-vdW": [4.9, 6.3, 7.3], "RPBE": [4.8, 6.2, 7.2], "range": [1.2, 1.0, 0.8], "range_without_RPBE": [1.2, 1.0, 0.8]}}, "backward": {"rev-vdW-DF2_zero_point_change_to_the_top_eV": -0.03, "rev-vdW-DF2_prefactor_over_the_top_at_300_°C_per_s": "5.2e+12", "log10_rate_constant_per_s": {"rev-vdW-DF2": [1.9, 3.9, 5.2], "r²SCAN+rVV10": [0.3, 2.5, 4.0], "optB88-vdW": [1.8, 3.7, 5.1], "RPBE": [0.5, 2.7, 4.2], "range": [1.6, 1.4, 1.2], "range_without_RPBE": [1.6, 1.4, 1.2]}}}, "in_rev-vdW-DF2": {"apart": {"SiFI*": "Si to 1 Si and 1 W", "F*": "F to 1 Si", "SiI*": "Si to 2 Si and 1 W"}, "along_the_path": {"before": {"eV_against_the_top_on_the_structures_mesh": -0.66, "parting_F1–Si2_Å": 1.63, "bonded": "Si to 1 Si and 1 W"}, "top": {"eV_against_the_top_on_the_structures_mesh": 0.0, "parting_F1–Si2_Å": 1.86, "bonded": "F to 1 Si; Si to 3 Si and 1 W"}, "after": {"eV_against_the_top_on_the_structures_mesh": -1.18, "parting_F1–Si2_Å": 3.4, "bonded": "F to 1 Si; Si to 2 Si and 1 W"}}, "at_the_top": {"bonds_to_the_slab_Å": {"F1–Si(s)": [2.07], "Si2–Si(s)": [2.44, 2.81, 2.85], "Si2–W(s)": [2.47]}, "own_bonds_Å": {"F1–Si2": 1.86, "Si2–I3": 2.5}, "bader_charge_e": -0.44, "bader_charges_e": {"F1": -0.87, "Si2": 0.85, "I3": -0.42}, "work_function_eV": {"clean": 4.63, "with_it": 4.74}, "d_band_centre_of_the_bonded_atoms_when_clean_eV": -0.31, "largest_move_of_a_slab_atom_Å": 0.38, "wavenumbers_cm-1": "173i 26 37 82 178 182 264 385 434", "structure_Å": "F1 0.00 0.00 1.80; Si2 0.49 1.70 1.23; I3 -1.00 2.87 2.86; Si(s) -0.72 -0.53 -0.07; W(s) 0.44 1.34 -1.22; Si(s) -0.38 3.71 -0.52; Si(s) 2.49 2.70 0.26"}}, "run_times": ["a search for a fragment's poses with the learned potential PET-MAD (87 atoms): 387 s on 16 vCPUs (AMD EPYC).", "a search for a step's saddles with the learned potential PET-MAD (87 atoms): 1,039 s on 16 vCPUs (Intel Xeon).", "rev-vdW-DF2 search for a saddle and its ends in our DFT code, with the learned potential PET-MAD choosing the steps, 2 runs (87 atoms): 522 to 587 s each on 16 vCPUs (AMD EPYC, Intel Xeon).", "rev-vdW-DF2 relaxation of a slab in our DFT code (84 atoms): 26 s on 16 vCPUs (AMD EPYC).", "rev-vdW-DF2 single point on a slab in our DFT code, with a search for lower electronic states, 3 runs (84 to 87 atoms): 16 to 438 s each on 16 vCPUs (AMD EPYC, Intel Xeon).", "r²SCAN+rVV10 single point on a slab in our DFT code, with a search for lower electronic states, 2 runs (84 to 87 atoms): 82 to 90 s each on 16 vCPUs (AMD EPYC).", "optB88-vdW single point on a slab in our DFT code, with a search for lower electronic states, 2 runs (84 to 87 atoms): 29 to 44 s each on 16 vCPUs (AMD EPYC).", "RPBE single point on a slab in our DFT code, with a search for lower electronic states, 2 runs (84 to 87 atoms): 19 to 26 s each on 16 vCPUs (AMD EPYC).", "searches for saddles and their ends with a learned potential, and not DFT (87 atoms): 21 s on one shared H100.", "rev-vdW-DF2 force constants of an adsorbate by finite differences in our DFT code (87 atoms): 286 s on 16 vCPUs (Intel Xeon)."]}